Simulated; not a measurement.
{"formula": "Mg4ZrN4", "space_group": "P-1", "property": "point defect", "of": {"defect": "Nb on Zr's site"}, "method": {"name": "r²SCAN supercell at one k-point, searched from several starting structures in PBEsol, relaxed in VASP, given its energies by single points in our DFT code, corrected for its size, and set against HSE06's band edges", "program": "VASP 6.6.1 for the supercells' structures, with our DFT code for their energies, our DFT code for the band edges and the permittivity, and pydefect 0.10.1 for the correction", "known_error": "Twenty donors' levels were 0.15 eV from measured ones on average, but the seven deeper than 0.1 eV were 0.4 off and the worst 1.4; formation energies were 0.5 eV off for Schottky and Frenkel pairs, nearly all in halides, and a like calculation of neutral oxygen vacancies was 0.8 eV off. All those tests but the oxygen vacancies' had VASP's energies for the supercells, and not our DFT code's. The cells weren't relaxed again in our DFT code, which would usually change the energies only slightly."}, "notes": ["Charges from +1 to −1 were calculated, in a supercell of 72 atoms whose images lie 10.4 Å apart. There, at one mean-value k-point, away from Γ, VASP relaxed ten defect structures with PBEsol, and then, with r²SCAN, the best at each charge that the defect held. A relaxation stops, often at its first step in the second functional, once it is predicted to gain under 4 meV more in the first or 8 meV in the second, and that gain is counted. One that runs out of steps may have up to 50 meV left. The size correction (after Kumagai and Oba) uses a static permittivity of 12.3 to 16.7 by axis.", "Aligned by the mean electrostatic potential, HSE06's valence-band top lies 0.59 eV below r²SCAN's, and its conduction-band bottom 0.04 eV below r²SCAN's, whose gap is 1.85 eV with the supercell's settings. Unless it is said below, a deep level stays put while those edges move, so its depth changes by that edge's shift.", "The remaining notes are on the crystal's structure and ground state.", "The gap in r²SCAN is typically 20 to 30% too narrow, by our tests."], "caution": "Some of these results are doubtful; see the notes after them.", "values": {"host_band_gap_eV": 2.41, "stable_charges": [1, 0], "further_charges_may_be_stable": true, "transition_levels": [{"charges": "+1/0", "above_valence_band_eV": 2.38, "below_conduction_band_eV": 0.03, "kind": "shallow donor"}], "formation_energy_with_fermi_level_at_valence_band_top_eV": {"+1": -2.63, "0": -0.25}, "formation_energy_with_fermi_level_in_mid_gap_eV": -1.43, "growth_for_these_energies": {"favours_the_defect": "most", "chemical_potentials_from_elements_at_0_K_eV": {"Nb": -1.04, "Zr": -2.23}, "in_equilibrium_with": ["the phases into which the crystal would decompose, in its place", "solid MgZrN₂ from the Materials Project", "solid MgNb₂N₃ from our own calculations", "solid Mg₂NbN₃ from the Materials Project"]}}, "structure": {"cell": {"a": 5.596, "b": 5.639, "c": 8.385, "alpha": 70.53, "beta": 81.18, "gamma": 67.37}, "sites": [["Mg", "2i", 0.2175, 0.3341, 0.2824], ["Mg", "2i", 0.2402, 0.5535, 0.9287], ["Mg", "2i", 0.2445, 0.9963, 0.0808], ["Mg", "2i", 0.2572, 0.7359, 0.5003], ["Zr", "2i", 0.2306, 0.1092, 0.7172], ["N", "2i", 0.0056, 0.0846, 0.3043], ["N", "2i", 0.0219, 0.3168, 0.8826], ["N", "2i", 0.3465, 0.3388, 0.4947], ["N", "2i", 0.4952, 0.8009, 0.8993]], "relaxed_in": "r²SCAN", "starting_structure": "a calculated one from the Materials Project"}, "ground_state": {"method": "r²SCAN", "program": "our DFT code", "energy_above_hull_meV_per_atom": 115, "magnetic_order": "none"}, "notes_on_the_results": {"notes": ["Its formation energy is below zero at every Fermi level, so either the crystal takes up this defect in bulk, or a competing phase that would limit it isn't listed.", "The formation energies and levels are from single points in our DFT code with r²SCAN, at the same k-point, on the structures that VASP relaxed: the perfect cell's and the defect's at a charge of +1. The elements' energies are our DFT code's too, as the chemical potentials are. The structures, the spins, the orbitals that decide which states count and the band masses are VASP's. So are r²SCAN's own gap and band edges above.", "The level (+1/0) is shallow: no deeper state of its electron was found by a search that began in PBEsol, and a hydrogen-like model with a calculated band mass of 0.38 free-electron masses binds it by roughly 0.026 eV.", "At a charge of +1, it has 4 N at 1.95 to 2.01 Å, where Zr had 4 N at 2.05 to 2.12 Å.", "These energies put the crystal 115 meV per atom above its competing phases of other formulas, so it is taken as level with them, which narrows the chemical potentials' range or fixes them.", "Where Nb has a partly filled d or f shell, its levels are less sure, since r²SCAN misplaces such a shell. At a charge of −1 the extra electrons spread widely from each of the search's usual starting structures that settled in PBEsol, whose conduction band lies too low. So four distorted starting structures were relaxed again at a k-point where that band lies 0.51 eV higher. None gave a settled structure with those electrons localised in the gap. A DX centre isn't ruled out.", "N₂ is taken as no richer than at 1000 K and 1 bar, and all else is at 0 K. No growth is in equilibrium with so unstable a crystal. Its own atoms' chemical potentials are on average 0.12 eV higher than those that are used, and one element's may be many times that, which would shift the formation energies, but not the levels.", "Only the nearest neighbours are listed, so longer bonds may be left out. HSE06 often makes so wide a gap too narrow, by a few tenths of an eV or, in the widest, by over 2 eV, so levels may lie further from one edge or both than is given, and one just inside the true gap may be missed. The edges' error also passes into the formation energies of charged states, and of those with a shallow or localised carrier."]}, "run_times": {"this_property": ["Our DFT code, r²SCAN single point, 3 runs: from 8 s (18 atoms, 48 k-points) to 16 s (72 atoms, 1 k-point, charged cell) on 4 vCPUs, summing to 39 s.", "Our DFT code, HSE06 single point with band energies (18 atoms, 48 k-points, bands at 2 k-points): 1.9 min on 16 vCPUs (AMD EPYC).", "Our DFT code, r²SCAN single point with band energies (18 atoms, 90 k-points, bands at 4 k-points): 8 s on 16 vCPUs (AMD EPYC).", "Our DFT code, r²SCAN DFPT Γ-point phonons, permittivity and Born charges with their ground state (18 atoms, 75 k-points, further k-points of its own for the field's response): 71 s on 16 vCPUs (AMD EPYC).", "pydefect, finite-size charge corrections, 10 runs: 2 to 3 s each on 4 vCPUs, summing to 21 s.", "Its runs, timed or not, include those on the perfect crystal, and any on an element, but not those behind its hull of competing phases."]}}